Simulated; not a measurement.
{"material": "amorphous SiO₂/largely crystalline HfO₂ with an oxide layer of 50% Al and 50% Bi", "family": "dipole layers between amorphous silica and largely crystalline hafnia", "design": {"dopant": "Bi", "codopant": "Al", "share": 50}, "added_cations_1e14_per_cm2": {"Al": 3.63, "Bi": 3.63}, "method": "Learned potentials made this structure. NEP89 quenched the two films, and PET-MAD relaxed them, and then, with every mass set to 25 u, melted the middle of the stack at 5000 K, held it at 3200 K for 4.5 ps, cooled it to 1400 K in 9 ps and then to 100 K, and relaxed it. r²SCAN at 500 eV (PAW, Γ point, dipole correction) then relaxed it for up to 12 steps, towards 0.12 eV/Å. Atoms tagged 0 stayed where the potentials put them, and those tagged 2 moved as one body. The undoped stacks' and crystalline oxides' values were calculated beforehand in the DFT code, with the same PAW files. A threshold shift is the vacuum step of a blank, which is the same stack with a layer of HfO₂, less this stack's.", "check_against_measurements": "This method missed its check: for six elements, differences between mean shifts were 0.32 V off, where 0.25 was allowed and predicting no change gives 0.44. That supports a large change's direction, and not its size. The other quantities are unchecked. Measured with Al alone, in other stacks: +40 mV for each 10¹⁴/cm² (Suarez-Segovia et al., IEEE Electron Device Letters), and +0.12 V for 0.56 nm of its oxide (Zheng et al., IEEE Transactions on Electron Devices, 2022). No measured shift was compared for Bi.", "limits": "There is no silicon channel, gate metal or fixed charge, and the layer was put at the interface by hand. The potentials have no explicit long-range electrostatics. PET-MAD's energies favour large dipoles more than r²SCAN's do, so it probably exaggerates differences between layers. The slab's free faces can set its gap. The melt's height is fixed by an assumed volume for each oxide, which the added thickness mostly repeats.", "note": "This is one small glass. Its step scatters from glass to glass by 0.6 to 1.2 V, depending on the layer, so only the mean of many is a prediction. A state's shares are as the DFT code divides it among the atoms, and another division would give other shares.", "zero_of_the_shifts": "The blank only adds HfO₂ to HfO₂, which should shift nothing, yet its vacuum step lies 0.26 ± 0.05 V from that of the stack with no layer, for an unknown cause. So the zero of these shifts is unsure by about that much, and those from the blank were mostly more negative than the measured ones.", "threshold_shift_of_all_cells_V": {"mean": -0.333, "standard_error": 0.073, "cells": 126, "mean_from_the_stack_with_no_layer": -0.07}, "r2SCAN": {"vacuum_step_hafnia_less_silica_eV": -0.891, "slab_gap_eV": 4.312, "highest_filled_state_shares": {"Si": 0.02, "O": 0.89, "Hf": 0.02, "Al": 0.0, "Bi": 0.07}, "lowest_empty_state_shares": {"Si": 0.0, "O": 0.38, "Hf": 0.6, "Al": 0.0, "Bi": 0.02}, "threshold_shift_V": -1.022, "largest_force_left_eV_per_angstrom": 0.063, "dopants": {"Al": {"effective_coordination_number": 4.46, "oxygen_bond_angstrom": 1.81, "share_of_its_oxygens_on_Si": 0.38, "share_of_its_oxygens_on_Hf": 0.69}, "Bi": {"effective_coordination_number": 3.91, "oxygen_bond_angstrom": 2.22, "share_of_its_oxygens_on_Si": 0.62, "share_of_its_oxygens_on_Hf": 0.5}}, "Si_O_Si_bridges": 39, "oxygens_on_one_Si": 18, "O_O_bonds": 0}, "structure_from_the_learned_potentials": {"cell_angstrom": [10.5, 10.5, 29.0], "elements": "Si Si O O O O Si Si O Si Si Si O O Si O O O O O Si Si Si O Si Si O O Si Si O Si O O O O O Si Si O O O O O O O O O O O Si O Si O O O Si O O O Si O O O O O O O O Si Si O O O O O O O O Hf Hf O Hf Hf O O Hf O O Hf Hf O O O Hf O O O O O O O Hf O O Hf Hf Hf Hf O O Hf Hf O O O Hf Hf O O O O O O Hf O O Hf Hf O O O O Hf O O Hf O O O Hf O Hf O O Al Al Bi O O Bi O Bi O O O O O O O Al Bi O Al", "tags": "01010001011101111101010101100000111011110001101110110101101000011001101012222211222222211221121212121111111222211221222111212212121221111122111111111111111111111111", "positions_angstrom": [[0.085, 1.847, 6.226], [1.01, 8.052, 9.222], [5.733, 1.923, 8.889], [0.018, 5.321, 11.862], [9.48, 2.924, 5.595], [9.494, 8.159, 6.166], [8.336, 3.964, 6.222], [1.809, 7.843, 14.184], [6.788, 7.422, 5.936], [3.64, 3.751, 11.344], [6.85, 1.174, 9.763], [3.854, 2.046, 13.753], [6.843, 3.628, 5.647], [5.37, 9.64, 11.689], [5.9, 8.981, 10.307], [6.355, 5.583, 9.711], [7.126, 7.979, 10.58], [5.174, 1.111, 13.576], [8.656, 5.58, 6.118], [4.687, 6.104, 17.114], [0.212, 9.227, 6.517], [10.113, 5.403, 10.306], [4.4, 2.756, 8.494], [10.019, 3.889, 9.684], [8.275, 7.118, 6.598], [0.927, 9.66, 11.971], [9.87, 9.444, 12.367], [4.267, 8.167, 5.155], [3.259, 9.254, 5.905], [3.869, 7.798, 8.273], [1.657, 8.867, 5.794], [5.261, 3.991, 5.908], [5.09, 5.601, 14.664], [8.624, 5.992, 10.497], [1.744, 6.351, 13.554], [4.216, 2.88, 5.283], [7.431, 4.321, 14.602], [6.129, 0.308, 12.532], [7.476, 6.726, 9.612], [3.646, 3.281, 9.796], [1.594, 2.156, 5.677], [10.28, 0.24, 6.03], [2.362, 7.375, 8.701], [4.741, 8.15, 9.579], [1.958, 8.912, 12.984], [8.092, 7.309, 8.218], [8.371, 1.674, 9.463], [3.373, 2.449, 12.288], [6.644, 1.374, 11.382], [3.715, 9.208, 7.476], [6.645, 5.744, 14.422], [7.28, 10.179, 13.474], [5.203, 6.975, 5.834], [4.916, 0.886, 16.52], [8.313, 3.641, 7.802], [2.556, 5.509, 16.119], [5.928, 5.94, 18.111], [0.012, 2.103, 7.828], [1.18, 8.936, 10.54], [4.516, 6.73, 7.274], [3.172, 1.799, 5.954], [5.078, 5.465, 5.208], [3.427, 1.845, 7.565], [2.422, 4.774, 11.532], [0.221, 6.628, 9.435], [3.462, 0.288, 5.398], [4.916, 3.97, 7.521], [4.089, 3.16, 14.93], [6.594, 10.13, 9.392], [9.313, 2.744, 8.696], [1.36, 5.022, 12.737], [0.502, 9.185, 8.136], [1.158, 0.754, 12.072], [4.295, 4.186, 22.032], [1.819, 2.43, 23.79], [4.628, 5.935, 23.844], [9.878, 2.428, 23.845], [1.819, 5.933, 23.791], [0.344, 10.372, 18.538], [8.54, 4.384, 16.272], [3.185, 9.432, 22.317], [7.068, 9.434, 23.789], [5.773, 7.681, 23.419], [0.521, 4.177, 23.42], [4.295, 0.683, 22.033], [1.768, 7.683, 21.831], [0.52, 7.679, 23.418], [9.1, 8.006, 17.712], [0.464, 2.369, 19.433], [0.524, 0.678, 23.42], [8.436, 9.431, 22.317], [3.911, 3.617, 17.415], [6.038, 2.36, 19.314], [9.548, 0.68, 22.032], [3.53, 4.191, 19.323], [7.018, 7.679, 21.832], [2.942, 0.628, 18.049], [1.819, 9.43, 23.79], [0.14, 6.68, 19.741], [7.069, 5.934, 23.791], [1.57, 4.672, 18.582], [2.596, 9.44, 20.204], [7.203, 3.882, 19.572], [6.933, 4.73, 17.597], [9.008, 2.503, 16.014], [0.064, 9.046, 16.725], [10.45, 4.397, 19.774], [3.184, 5.934, 22.317], [5.77, 0.681, 23.419], [4.627, 9.431, 23.844], [7.066, 2.43, 23.789], [4.618, 9.821, 17.893], [3.181, 1.932, 16.523], [9.878, 5.929, 23.842], [1.768, 4.182, 21.834], [5.441, 5.153, 19.478], [8.434, 2.428, 22.318], [8.435, 5.929, 22.317], [4.625, 2.435, 23.845], [8.379, 9.425, 20.2], [3.075, 2.468, 20.173], [0.351, 8.162, 14.896], [9.545, 4.177, 22.033], [8.402, 2.415, 20.297], [3.185, 2.434, 22.317], [7.018, 0.681, 21.833], [8.581, 9.235, 15.67], [5.77, 4.183, 23.421], [10.078, 1.682, 17.565], [7.015, 4.183, 21.834], [8.426, 5.611, 20.201], [1.768, 0.684, 21.832], [9.546, 7.68, 22.03], [8.749, 7.558, 19.597], [8.187, 0.792, 17.883], [3.051, 6.012, 20.182], [7.208, 0.711, 19.692], [0.289, 0.431, 16.081], [4.296, 7.683, 22.03], [9.878, 9.429, 23.844], [1.755, 0.777, 19.702], [6.879, 7.23, 18.363], [2.019, 7.616, 19.556], [5.61, 10.108, 19.471], [10.236, 5.273, 16.182], [7.552, 8.042, 16.735], [4.167, 4.763, 15.868], [6.971, 4.569, 11.553], [7.419, 6.69, 15.569], [4.971, 4.402, 11.896], [7.098, 0.579, 15.857], [2.965, 8.085, 15.28], [0.557, 1.692, 13.918], [6.242, 9.24, 16.729], [1.398, 7.708, 17.556], [3.683, 8.089, 18.17], [1.284, 2.816, 16.677], [2.642, 1.243, 14.556], [1.174, 3.741, 13.688], [9.194, 3.869, 18.34], [1.212, 4.609, 16.768], [8.647, 8.37, 13.617], [6.994, 6.243, 12.907], [3.027, 7.162, 16.755]]}, "structure_after_r2SCAN": {"cell_angstrom": [10.5, 10.5, 29.0], "elements": "Si Si O O O O Si Si O Si Si Si O O Si O O O O O Si Si Si O Si Si O O Si Si O Si O O O O O Si Si O O O O O O O O O O O Si O Si O O O Si O O O Si O O O O O O O O Si Si O O O O O O O O Hf Hf O Hf Hf O O Hf O O Hf Hf O O O Hf O O O O O O O Hf O O Hf Hf Hf Hf O O Hf Hf O O O Hf Hf O O O O O O Hf O O Hf Hf O O O O Hf O O Hf O O O Hf O Hf O O Al Al Bi O O Bi O Bi O O O O O O O Al Bi O Al", "tags": "01010001011101111101010101100000111011110001101110110101101000011001101012222211222222211221121212121111111222211221222111212212121221111122111111111111111111111111", "positions_angstrom": [[0.085, 1.847, 6.226], [0.989, 8.021, 9.212], [5.733, 1.923, 8.889], [0.015, 5.294, 11.852], [9.48, 2.924, 5.595], [9.494, 8.159, 6.166], [8.336, 3.964, 6.222], [1.668, 7.633, 14.196], [6.788, 7.422, 5.936], [3.598, 3.565, 11.356], [6.843, 1.146, 9.756], [3.715, 1.762, 13.716], [6.843, 3.628, 5.647], [5.296, 9.585, 11.61], [5.915, 8.945, 10.268], [6.342, 5.574, 9.693], [7.146, 7.961, 10.592], [5.088, 0.903, 13.556], [8.656, 5.58, 6.118], [4.42, 5.675, 17.066], [0.212, 9.227, 6.517], [10.106, 5.385, 10.3], [4.4, 2.756, 8.494], [10.011, 3.866, 9.694], [8.275, 7.118, 6.598], [0.835, 9.518, 12.02], [9.788, 9.3, 12.445], [4.267, 8.167, 5.155], [3.259, 9.254, 5.905], [3.869, 7.798, 8.273], [1.657, 8.867, 5.794], [5.261, 3.991, 5.908], [4.857, 5.242, 14.616], [8.618, 5.969, 10.505], [1.767, 6.155, 13.558], [4.216, 2.88, 5.283], [7.192, 3.927, 14.464], [6.088, 0.188, 12.497], [7.479, 6.702, 9.611], [3.595, 3.205, 9.783], [1.594, 2.156, 5.677], [10.28, 0.24, 6.03], [2.362, 7.375, 8.701], [4.782, 8.089, 9.547], [1.847, 8.754, 13.048], [8.092, 7.309, 8.218], [8.357, 1.674, 9.46], [3.292, 2.24, 12.255], [6.637, 1.287, 11.386], [3.715, 9.208, 7.476], [6.414, 5.366, 14.364], [7.214, 9.972, 13.397], [5.203, 6.975, 5.834], [4.641, 0.418, 16.453], [8.313, 3.641, 7.802], [2.281, 5.09, 16.085], [5.627, 5.439, 18.078], [0.012, 2.103, 7.828], [1.105, 8.834, 10.576], [4.516, 6.73, 7.274], [3.172, 1.799, 5.954], [5.078, 5.465, 5.208], [3.427, 1.845, 7.565], [2.405, 4.605, 11.566], [0.209, 6.582, 9.391], [3.462, 0.288, 5.398], [4.916, 3.97, 7.521], [3.912, 2.81, 14.947], [6.599, 10.103, 9.357], [9.313, 2.744, 8.696], [1.314, 4.855, 12.736], [0.502, 9.185, 8.136], [1.047, 0.611, 12.089], [3.91, 3.629, 21.98], [1.434, 1.873, 23.738], [4.243, 5.378, 23.792], [9.493, 1.871, 23.792], [1.434, 5.376, 23.738], [0.026, 9.893, 18.444], [8.222, 3.948, 16.207], [2.8, 8.875, 22.265], [6.683, 8.877, 23.736], [5.388, 7.124, 23.366], [0.136, 3.621, 23.367], [3.91, 0.126, 21.981], [1.383, 7.126, 21.779], [0.136, 7.122, 23.366], [8.799, 7.576, 17.7], [0.147, 1.852, 19.362], [0.139, 0.122, 23.367], [8.051, 8.874, 22.264], [3.619, 3.175, 17.404], [5.688, 1.846, 19.284], [9.163, 0.123, 21.98], [3.225, 3.659, 19.314], [6.633, 7.122, 21.779], [2.626, 0.127, 17.958], [1.434, 8.874, 23.738], [-0.199, 6.139, 19.675], [6.684, 5.377, 23.739], [1.26, 4.14, 18.532], [2.21, 8.903, 20.16], [6.877, 3.35, 19.518], [6.599, 4.214, 17.536], [8.655, 2.054, 15.957], [-0.24, 8.61, 16.688], [10.13, 3.865, 19.722], [2.799, 5.378, 22.265], [5.386, 0.124, 23.367], [4.242, 8.874, 23.791], [6.681, 1.874, 23.736], [4.285, 9.292, 17.761], [2.953, 1.495, 16.487], [9.494, 5.372, 23.789], [1.383, 3.625, 21.782], [5.128, 4.651, 19.435], [8.05, 1.872, 22.266], [8.05, 5.373, 22.264], [4.24, 1.878, 23.793], [8.021, 8.892, 20.155], [2.734, 1.92, 20.121], [0.155, 7.811, 14.828], [9.16, 3.62, 21.981], [8.063, 1.876, 20.237], [2.8, 1.877, 22.264], [6.633, 0.124, 21.78], [8.306, 8.772, 15.624], [5.385, 3.626, 23.368], [9.77, 1.226, 17.49], [6.63, 3.626, 21.782], [8.082, 5.068, 20.153], [1.383, 0.127, 21.78], [9.161, 7.124, 21.977], [8.408, 7.024, 19.554], [7.886, 0.306, 17.846], [2.712, 5.466, 20.144], [6.869, 0.179, 19.638], [-0.019, -0.001, 16.0], [3.912, 7.126, 21.978], [9.493, 8.872, 23.791], [1.442, 0.246, 19.63], [6.602, 6.71, 18.324], [1.68, 7.07, 19.522], [5.267, 9.603, 19.332], [9.945, 4.778, 16.158], [7.283, 7.572, 16.698], [3.923, 4.391, 15.825], [6.94, 4.437, 11.461], [7.202, 6.198, 15.578], [4.977, 4.135, 11.875], [6.833, 0.124, 15.836], [2.748, 7.83, 15.388], [0.391, 1.497, 13.926], [5.952, 8.738, 16.655], [1.072, 7.229, 17.518], [3.365, 7.569, 18.196], [1.009, 2.364, 16.541], [2.489, 0.931, 14.471], [1.039, 3.553, 13.634], [8.875, 3.364, 18.281], [0.946, 4.152, 16.717], [8.512, 8.109, 13.519], [6.821, 5.996, 12.906], [2.704, 6.726, 16.747]]}, "run_times": ["melt and quench of 2 cells with the learned potential PET-MAD, 64 runs (164 atoms): 3,528 to 5,524 s each on 4 vCPUs (AMD EPYC).", "r²SCAN relaxation, 128 runs (164 atoms): 132 to 892 s each on 16 vCPUs (AMD EPYC, Intel Xeon).", "HSE06 single point, 4 runs (164 atoms): 434 to 742 s each on 16 vCPUs (AMD EPYC, Intel Xeon)."]}